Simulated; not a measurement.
{"formula": "FrAm2F8", "space_group": "C2/m", "property": "magnetic ground state among collinear orders", "method": {"name": "r²SCAN", "program": "dft", "known_error": "On compounds of Ce, Yb and the actinides in our tests, it told rightly whether a magnet has a net moment or is an antiferromagnet in 29 of 41, and gave moments to 30 of 43 that have no magnetic order."}, "notes": ["The moments are spins alone, and a site's is that within a sphere whose radius is about 0.4 of its atom's shortest bond.", "The values with spin–orbit coupling rest on a further run, with no atom moved and the spins started along c. All the others leave it out.", "The polarisation is averaged over about 0.1 eV.", "Nearly all the compounds of Am and Fr from which the hull is built are copies of like elements' compounds, so a missing competing phase is likelier than usual.", "A partly filled 5f shell has several states in r²SCAN, and a calculation can end in one that is up to 0.1 eV per atom above the lowest, with another gap and another ranking of the magnetic orders. In our tests against measurement, r²SCAN bound trivalent americium too weakly, by about 0.8 eV for each Am atom, and tetravalent by 0.4. So it can make americium divalent where it really isn't.", "The moments on americium are the spins alone, without the orbital moment. In trivalent americium, the usual kind, the orbital moment cancels the spin, so americium may really have no moment.", "r²SCAN can give a metal moments that are too large, or that the real one lacks, and can choose the wrong order."], "caution": "Some of these results are doubtful; see the notes after them.", "structure": {"cell": {"a": 7.097, "b": 11.467, "c": 4.511, "beta": 95.03}, "sites": [["Fr", "2a", 0, 0, 0], ["Am", "4h", 0, 0.3294, 0.5], ["F", "4g", 0, 0.2853, 0], ["F", "4i", 0.4113, 0, 0.2542], ["F", "8j", 0.1899, 0.1528, 0.5547]], "relaxed_in": "r²SCAN", "starting_structure": "a guess, made by putting other elements into another crystal's structure, with its cell estimated from like compounds, by learned potentials and a fit to DFT's volumes"}, "values": {"magnetic_order": "ferromagnetic", "kind_of_order_is_decided_in_this_method": false, "net_moment_μB_per_formula_unit": 11.0, "magnetisation_T": 0.7, "site_moments_μB": {"Am": 5.0}, "spin_polarisation_at_fermi_level_percent": 100, "whole_band_gap_of_the_insulating_spin_eV": 5.38, "with_spin_orbit": {"sizes_of_spin_moments_μB": {"Am": 4.81}, "net_spin_moment_μB_per_formula_unit": 10.64}, "without_it_on_the_same_k_points": {"sizes_of_spin_moments_μB": {"Am": 5.0}, "net_spin_moment_μB_per_formula_unit": 11.0}, "list_of_orders": [{"order": "parallel spins", "energy_meV_per_magnetic_atom": 0}, {"order": "spins opposed in all of the Am–Am pairs at 3.91 Å, none at 3.99 Å and none at 4.51 Å", "energy_meV_per_magnetic_atom": 2.0}, {"order": "spins opposed in none of the Am–Am pairs at 3.91 Å, half at 3.99 Å and none at 4.51 Å", "energy_meV_per_magnetic_atom": 2.8}, {"order": "spins opposed in all of the Am–Am pairs at 3.91 Å, half at 3.99 Å and none at 4.51 Å", "energy_meV_per_magnetic_atom": 4.6}, {"order": "spins opposed in none of the Am–Am pairs at 3.91 Å, none at 3.99 Å and all at 4.51 Å", "energy_meV_per_magnetic_atom": 4.9}]}, "ground_state": {"method": "r²SCAN", "program": "dft", "energy_above_hull_meV_per_atom": 0}, "notes_on_the_results": {"notes": ["By their coarse meshes of k-points, the list's energies can be several meV off.", "The magnetic order is undecided, since the lowest states are too close to rank with confidence. One of them has opposed spins and no net moment, and the values are for another. The pairs that F bridges at over 140° are Am–F–Am at 4.51 Å (155°).", "This is the lowest state found from 12 collinear starts. The list's distances and energies, per Am, are from rougher runs with fewer k-points, on the structure relaxed from parallel spins. With the full k-points, and relaxed only where that promised a gain, the best other state lies 2.0 meV per Am higher. The list leaves out further states, from +4.8 up.", "The ground state's Fermi level lies less than 0.1 eV above a gap of about 0.4 eV, with 1 electron between them for every 11 atoms, and less than 0.1 eV below a gap of about 0.5 eV, with 1 hole between them for every 11 atoms. It is a half-metal, with its gap in the minority spin. r²SCAN puts the filled 5f levels of americium too high and the empty ones too low, which can close a gap, and then makes its magnetic order and spin polarisation unreliable. Such salts are usually insulators, so the real crystal may well have a gap."]}}